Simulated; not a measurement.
{"formula": "Sr2ScZrO6", "space_group": "C2/m", "property": "magnetic moments under pressure", "method": {"name": "r²SCAN, from cells of slightly less and more volume with the shape and atoms relaxed, at 0 K", "program": "dft", "known_error": "In our tests of r²SCAN on three strongly magnetic metals, the net moment's fall with pressure was within 12% of the measured one in two of them, but three times too small in YFe₂, and in 29 crystals whose d ln m/d ln V was 1 or more, another meta-GGA found no magnetic order in half, and typically differed by a factor of two in the rest."}, "notes": ["The remaining notes are on the crystal's structure and ground state.", "r²SCAN can give a metal moments that are too large, or that the real one lacks, and can choose the wrong order."], "caution": "Some of these results are doubtful; see the notes after them.", "structure": {"cell": {"a": 10.032, "b": 5.801, "c": 5.831, "beta": 125.38}, "sites": [["Sr", "4i", 0.2504, 0, 0.7594], ["Sc", "2a", 0, 0, 0], ["Zr", "2d", 0, 0.5, 0.5], ["O", "4i", 0.2504, 0, 0.327], ["O", "8j", 0.0416, 0.2502, 0.7912]], "relaxed_in": "r²SCAN", "starting_structure": "a calculated one from the Alexandria database"}, "values": {"log_moment_slope_with_log_volume": 0.4, "hydrostatic_bulk_modulus_GPa": 138}, "ground_state": {"method": "r²SCAN", "program": "dft", "energy_above_hull_meV_per_atom": 87, "magnetic_order": "ferromagnetic"}, "notes_on_the_results": {"notes": ["With 2% less and more volume (steps of 0.02 in ln V), and the shape and atoms relaxed, in the same magnetic order, the pressure changes by +2.87 and −2.67 GPa, which is a bulk modulus of 138 GPa. Each 1% of volume changes a by 0.33%, b by 0.40% and c by 0.23%, and the angles too.", "The integral of the spin density's size, which is 0.12 μB per atom, changes by −0.80% when squeezed and by +0.79% when stretched, so d ln m/d ln V is 0.40. The net moment doesn't change.", "Its elastic constants didn't settle whether the structure is mechanically stable, and these results are for it with its symmetry kept.", "The remaining notes are on the crystal's structure and ground state.", "The crystal's carriers and moments are those of holes in its anions' p bands. A functional without exact exchange spreads such holes too far, and so can a hybrid on the same symmetric structure. A real crystal would probably trap them, on single anions or in bonds between two, and not be a magnetic metal."]}, "run_times": {"this_property": ["r²SCAN relaxation in a fixed cell, 9 runs (10 atoms, 9×9×9 k-mesh, spin-polarised): from 27 s (1 step) to 39 s (3 steps) on 16 vCPUs (AMD EPYC), summing to 4.8 min."]}}